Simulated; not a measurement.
{"formula": "RbZn2(HPO4)(PO4)", "space_group": "P-1", "property": "point defect", "of": {"defect": "Cl on O's site", "site": ["O", "2i", 0.4557, 0.7265, 0.9757]}, "method": {"name": "HSE06 supercell at one k-point, with the atoms held where r²SCAN left them after a search in PBEsol, and corrected for its size", "program": "VASP 6.6.1, with our DFT code for the band gap and the permittivities, and pydefect 0.10.1 for the correction"}, "notes": ["The remaining notes are on the crystal's structure and ground state.", "The gap in r²SCAN is typically 20 to 30% too narrow, by our tests."], "caution": "Some of these results are doubtful; see the notes after them.", "values": {"host_band_gap_eV": 5.96, "stable_charges": [1, -1], "transition_levels": [{"charges": "+1/-1", "above_valence_band_eV": 3.8, "below_conduction_band_eV": 2.16}]}, "structure": {"cell": {"a": 5.237, "b": 8.87, "c": 9.76, "alpha": 75.36, "beta": 77.3, "gamma": 73.74}, "sites": [["Rb", "2i", 0.2079, 0.2064, 0.3213], ["Zn", "2i", 0.1144, 0.1166, 0.7734], ["Zn", "2i", 0.3094, 0.3887, 0.8883], ["H", "2i", 0.44, 0.5797, 0.5963], ["P", "2i", 0.17, 0.7443, 0.9506], ["P", "2i", 0.3876, 0.7471, 0.3862], ["O", "2i", 0.0282, 0.2686, 0.9021], ["O", "2i", 0.0706, 0.9046, 0.8528], ["O", "2i", 0.0849, 0.7971, 0.3863], ["O", "2i", 0.1475, 0.6116, 0.8823], ["O", "2i", 0.4285, 0.6951, 0.5493], ["O", "2i", 0.4557, 0.7265, 0.9757], ["O", "2i", 0.4732, 0.3983, 0.6844], ["O", "2i", 0.4834, 0.1119, 0.6801]], "relaxed_in": "r²SCAN", "starting_structure": "a measured one from the Crystallography Open Database"}, "ground_state": {"method": "r²SCAN", "program": "our DFT code", "energy_above_hull_meV_per_atom": 0, "magnetic_order": "none"}, "notes_on_the_results": {"notes": ["Charges from +1 to −1 were calculated, in a supercell of 84 atoms whose images lie 11.4 Å apart. There, at one mean-value k-point, away from Γ, VASP relaxed 13 defect structures with PBEsol, and then, with r²SCAN, the best at each charge that the defect held. A relaxation stops, often at its first step in the second functional, once it is predicted to gain under 4 meV more in the first or 8 meV in the second, and that gain is counted. One that runs out of steps may have up to 50 meV left. The size correction (after Kumagai and Oba) uses a static permittivity of 5.0 to 5.9 by axis. Of three sites it is on the one that is lowest at a charge of +1, by 0.17 and 0.27 eV in PBEsol. Its other charges were started only there, and on another site its levels may differ. Of the eight sites that O has, only three were calculated.", "VASP then ran HSE06 on three of the defect's structures and on the perfect cell, with the atoms held. Those are the states that were stable in r²SCAN or might become so, and the hybrid hasn't tested any other charge. The valence-band top is the perfect cell's highest level, moved by r²SCAN's step from its k-point to the true top, and the gap of 6.0 eV is HSE06's by our DFT code.", "As the Fermi level rises through the gap, the defect's charge goes from +1 to −1. (+1/−1) lies 3.80 eV above the valence-band top and 2.16 eV below the conduction-band bottom. It takes more than one electron at once (negative U), and there the charge 0 lies 0.41 eV higher.", "Counting from the valence-band top, the study from r²SCAN's energies, in the same gap, has (+1/−1) at 3.65 eV.", "At a charge of +1, it has 1 P at 2.12 Å and 1 Zn at 2.44 Å, where O had 1 P at 1.53 Å and 1 Zn at 1.91 Å, and lies 0.8 Å off the site. At a charge of −1, it has 4 Zn at 2.60 to 3.27 Å, 5 O at 2.99 to 3.13 Å, 2 P at 3.15 to 3.34 Å and 1 Rb at 3.47 Å, where O had 1 P at 1.53 Å, 1 Zn at 1.91 Å and 1 O at 2.52 Å, and lies 2.4 Å off the site.", "At a charge of −1 it has moved so far that it is really an interstitial beside a vacancy. Only the nearest neighbours are listed, so longer bonds may be left out.", "HSE06 often makes so wide a gap too narrow, by a few tenths of an eV or, in the widest, by over 2 eV, so levels may lie further from one edge or both than is given, and one just inside the true gap may be missed."], "on_the_method": {"known_error": "Twenty donors' levels were 0.13 eV from measured ones on average, but the eight deeper than 0.1 eV were 0.3 off and the worst 1.2."}}, "run_times": {"this_property": ["Our DFT code, r²SCAN single point (28 atoms, 24 k-points): 17 s on 4 vCPUs (AMD EPYC).", "Our DFT code, HSE06 single point with band energies (28 atoms, 18 k-points, bands at 1 k-point): 3.2 min on 16 vCPUs (AMD EPYC).", "Our DFT code, r²SCAN single point with band energies (28 atoms, 56 k-points, bands at 4 k-points): 9 s on 16 vCPUs (AMD EPYC).", "Our DFT code, r²SCAN DFPT Γ-point phonons, permittivity and Born charges with their ground state (28 atoms, 24 k-points, further k-points of its own for the field's response): 86 s on 16 vCPUs (AMD EPYC).", "pydefect, finite-size charge corrections, 14 runs: 2 to 3 s each on 4 vCPUs (AMD EPYC), summing to 36 s.", "Its runs, timed or not, include those on the perfect crystal, and the semilocal search for the defect's structures."]}}